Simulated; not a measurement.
{"step": "CCHCHCCHC* → CCHCHC* + CHC*", "covered_by": "O*, 6 in the cell, or 6.0 a nm²", "face": "Rh(111)", "about": "Part of a network of reactions for the thermal atomic layer deposition of Rh on itself. The slab was cut from the crystal at rev-vdW-DF2's lattice (a = 3.811 Å), and is 6.6 Å thick, with its lowest 50% of atoms held. In rev-vdW-DF2's tests of this slab with Cl, CO and an adatom, a finer k-mesh than the energies' moved an energy of adsorption by up to 0.01 eV (0.6%), a wider cell (where the site was the same) by 0.04 eV (2.1%), and more held layers by 0.06 eV (3.0%), where the percentages are of those energies' mean size. The clean slab has no moment in rev-vdW-DF2, but r²SCAN+rVV10 has a magnetic state that is 3 meV an atom lower, which isn't used.", "method": "Plane-wave PAW DFT in our DFT code. rev-vdW-DF2 made the structures and vibrations, from starts that learned potentials proposed, and r²SCAN+rVV10, optB88-vdW and RPBE are single points on those structures. optB88-vdW is close kin to rev-vdW-DF2, so their agreement shows little. RPBE has no dispersion, so it binds large fragments too weakly, to the slab and to each other. A star marks what is adsorbed. Energies are electronic, with no zero-point energy unless they say so. PET-MAD ran with D3 dispersion. The slab is Rh64, with its lowest 32 atoms held, in a cell of 1.01 nm² by 25 Å, with a dipole correction. Its k-mesh is 2×2 shifted for structures and 3×3 shifted for energies, which are extrapolated from a Gaussian smearing of 0.2 eV. Each energy had a search for lower electronic states. rev-vdW-DF2's also tested for a magnet, and the other methods have spin only where it found one. In a bond or a structure the slab's atoms are marked (s) and the layer's (l), and z is from the slab's highest atom under the layer alone. Atoms count as bonded within 1.22 times the sum of their covalent radii plus 0.1 Å, and hollows of different stacking aren't told apart. Wavenumbers are with the slab held still, so by the reduced mass the stretch of a bond to one of its atoms is too low, by up to about half where that atom is much the lighter. The layer is held still too, so the stretch of a heavy atom's bond to one of its light atoms can be several times too low. The layer's copies are spectators, and whatever the equation names is added to them. Every structure has that same count, which stay whole on the slab but are arranged anew, and its energy is taken against the layer alone, as its own search arranged it, which needn't be the lowest way. What is added can squeeze the spectators into the rest of a small cell, which can cost more than on a wide face at this coverage. Only a metal atom that is added, bare or in a complex, may bond to spectators, and not if one of its ligands is their like. Any other bond to one counts as another species, and so as another step. Whether such a layer would form, or last at a process's temperature, isn't tested here. Each reactant and product is at its lowest found, in a cell of its own with the whole layer.", "the_layer_alone_in_rev-vdW-DF2": {"copies_by_their_bonds": {"O to 3 Rh": 6}}, "search": "The learned potential PET-MAD began 18 scans and 40 guesses with the bonds half made, tried tops in 112 further arrangements of the spectators, and refined the lowest. DFT tried 3 of its lowest paths, and a lower one may exist. Moves between sites, of the spectators too, are taken to be faster than the step.", "known_errors": ["Against 15 barriers of small molecules on Ru, Rh, Ir and NiAl, derived from measurements (three are those of functionals that match molecular beams, one of them RPBE), the mean absolute error was 0.41 eV (46% of the mean size) in rev-vdW-DF2, 0.50 (55%) in r²SCAN+rVV10, 0.35 (39%) in optB88-vdW and 0.16 (18%) in RPBE. On average rev-vdW-DF2 put the 7 from the gas 0.56 eV (77%) too low, the 5 splittings on the surface 0.29 eV (31%) too low and the 3 recombinations 0.28 eV (22%) too high. In rev-vdW-DF2, 29 differences between them of over 0.2 eV (0.87 on average) were 58% off, and 86% had the right sign. So rev-vdW-DF2 missed our pass mark (0.2 eV and 25%, with differences under 50% off and 85% right in sign). RPBE met it. Trends between faces are barely tested. No measured case had a halogen, a precursor or a large ligand, or was on Mo or a silicide.", "That check is of clean faces. Among spectators only two values were checked, water's binding among O on Ru and CO's barrier to burning among O on Rh (with 0.44 of a layer, against the measured 0.5), and the mean absolute error was 0.18 eV (20% of the mean size) in rev-vdW-DF2, 0.33 (37%) in r²SCAN+rVV10, 0.18 (21%) in optB88-vdW and 0.27 (30%) in RPBE. These are too few for a pass.", "A lower arrangement may exist. A fragment that is no step's reactant has seldom had such a start.", "Of 161 random states and tops on covered faces, a search twice as long from another seed found one lower by over 0.1 eV for 29 (18%), by 1.12 eV at most, and only a higher one for 25. It found one for 1 of the 2 that had none.", "In 14 random cases with no spin in the narrower cells, VASP's r²SCAN+rVV10 gave the saddles' heights over their two ends within 0.008 eV of this program's on average (1.0% of their mean size), and 0.04 eV at worst."], "outcome": "The top is a saddle that was converged on DFT's forces, with a negative curvature along its mode. DFT relaxations from its two sides gave the structures before and after it. Those could stop at 0.05 eV/Å, so either may be a shelf and no true minimum.", "top_above_the_reactants_eV": {"covered": {"rev-vdW-DF2": 1.8, "r²SCAN+rVV10": 1.82, "optB88-vdW": 1.87, "RPBE": 1.99, "range": "0.19 eV, 10% of their mean size (0.07 eV without RPBE)"}, "clean": {"rev-vdW-DF2": 1.46, "r²SCAN+rVV10": 1.47, "optB88-vdW": 1.51, "RPBE": 1.5}}, "top_above_the_products_eV": {"covered": {"rev-vdW-DF2": 1.0, "r²SCAN+rVV10": 1.27, "optB88-vdW": 0.89, "RPBE": 0.84, "range": "0.43 eV, 43% of their mean size (0.38 eV without RPBE)"}, "clean": {"rev-vdW-DF2": 1.18, "r²SCAN+rVV10": 1.28, "optB88-vdW": 1.18, "RPBE": 1.21}}, "reaction_energy_eV": {"covered": {"rev-vdW-DF2": 0.8, "r²SCAN+rVV10": 0.55, "optB88-vdW": 0.98, "RPBE": 1.15, "range": "0.60 eV, 69% of their mean size (0.43 eV without RPBE)", "signs": "agree"}, "clean": {"rev-vdW-DF2": 0.28, "r²SCAN+rVV10": 0.19, "optB88-vdW": 0.33, "RPBE": 0.28}}, "rise_of_the_top_from_the_clean_face_eV": {"rev-vdW-DF2": 1.5, "r²SCAN+rVV10": 1.61, "optB88-vdW": 1.41, "RPBE": 1.53, "range": "0.20 eV, 13% of their mean size (0.20 eV without RPBE)", "signs": "agree"}, "rates": {"about": "By transition-state theory, at kT/h over the highest in free energy of the top and the two sides, with no tunnelling, diffusion or count of equivalent paths. Where two fragments meet, a constant is per site, and is to be multiplied by both coverages. The adsorbate's atoms vibrate harmonically on a rigid slab, with imaginary modes and those under 50 cm⁻¹ raised to that, which understates the entropy of what is loosely bound. They leave out the layer's own vibrations and the entropy of its arrangements.", "°C": [200, 300, 400], "forward": {"rev-vdW-DF2_zero_point_change_to_the_top_eV": -0.11, "rev-vdW-DF2_prefactor_over_the_top_at_300_°C_per_s": "9.1e+12", "log10_rate_constant_per_s": {"rev-vdW-DF2": [-5.1, -1.9, 0.4], "r²SCAN+rVV10": [-5.3, -2.1, 0.3], "optB88-vdW": [-5.9, -2.5, -0.1], "RPBE": [-7.1, -3.5, -1.0], "range": [2.0, 1.6, 1.4], "range_without_RPBE": [0.8, 0.6, 0.5]}}, "backward": {"rev-vdW-DF2_zero_point_change_to_the_top_eV": -0.02, "rev-vdW-DF2_prefactor_over_the_top_at_300_°C_per_s": "7.5e+12", "log10_rate_constant_per_s": {"rev-vdW-DF2": [2.4, 4.3, 5.6], "r²SCAN+rVV10": [-0.4, 1.9, 3.6], "optB88-vdW": [3.6, 5.3, 6.4], "RPBE": [4.2, 5.7, 6.8], "range": [4.6, 3.8, 3.2], "range_without_RPBE": [4.0, 3.4, 2.8]}}}, "in_rev-vdW-DF2": {"apart": {"CCHCHCCHC*": "C to 3 Rh (×2); C to 1 Rh (×2)", "CHC*": "C to 3 Rh (×2)", "CCHCHC*": "C to 3 Rh (×2); C to 1 Rh (×2)"}, "along_the_path": {"before": {"eV_against_the_top_on_the_structures_mesh": -1.67, "parting_C2–C4_Å": 1.42, "bonded": "C to 3 Rh (×2); C to 1 Rh (×2)"}, "top": {"eV_against_the_top_on_the_structures_mesh": 0.0, "parting_C2–C4_Å": 2.07, "bonded": "C to 3 Rh (×3); C to 1 Rh"}, "after": {"eV_against_the_top_on_the_structures_mesh": -0.72, "parting_C2–C4_Å": 3.21, "bonded": "C to 3 Rh (×4)"}}, "at_the_top": {"bonds_to_the_slab_Å": {"C1–Rh(s)": [1.98, 2.0, 2.13], "C2–Rh(s)": [2.1], "C4–Rh(s)": [2.01, 2.06, 2.09], "C9–Rh(s)": [1.97, 1.99, 2.03]}, "own_bonds_Å": {"C1–C2": 1.34, "C2–H3": 1.09, "C4–C5": 1.45, "C5–H6": 1.09, "C5–C7": 1.38, "C7–H8": 1.09, "C7–C9": 1.44}, "bader_charge_e": -0.64, "bader_charges_e": {"C1": -0.26, "C2": -0.17, "H3": 0.14, "C4": -0.28, "C5": 0.04, "H6": 0.07, "C7": 0.03, "H8": 0.09, "C9": -0.29}, "work_function_eV": {"the_layer_alone": 6.18, "with_it": 5.12}, "wavenumbers_cm-1": "390i 154 244 272 282 359 380 403 417 455 477 484 552 587 707 753 872 877 1068 1105 1125 1328 1372 1395 3070 3088 3153", "to_the_nearest_spectators_Å": ["C1–O(l) 3.10", "C9–O(l) 3.21", "C9–O(l) 3.22"], "structure_Å": "C1 0.00 0.00 1.19; C2 -0.97 -0.53 1.95; H3 -1.57 -0.31 2.83; C4 -1.34 -2.45 1.26; C5 -1.24 -3.12 2.54; H6 -1.75 -2.76 3.44; C7 -0.53 -4.30 2.51; H8 -0.40 -4.95 3.37; C9 -0.09 -4.65 1.19; Rh(s) 1.28 -0.87 -0.08; Rh(s) -0.09 1.48 -0.13; Rh(s) -1.49 -0.88 -0.06; Rh(s) -2.80 -3.20 -0.03; Rh(s) -0.12 -3.19 -0.15; Rh(s) -1.39 -5.58 -0.06; Rh(s) 1.27 -5.47 0.03; O(l) 2.57 -1.74 1.19; O(l) -2.75 -6.44 1.18; O(l) 2.71 -6.24 1.21"}}, "run_times": ["a search for a fragment's layers with the learned potential PET-MAD (84 atoms): 712 s on 16 vCPUs (AMD EPYC).", "anneals by molecular dynamics, and relaxations with a learned potential, and not DFT (70 atoms): 103 s on one shared H100.", "relaxations with a learned potential, and not DFT (70 atoms): 1 s on one shared H100.", "rev-vdW-DF2 relaxation of a slab in our DFT code, 4 runs (70 atoms): 34 to 56 s each on 16 vCPUs (AMD EPYC).", "rev-vdW-DF2 single point on a slab in our DFT code, with a search for lower electronic states, 4 runs (70 to 79 atoms): 23 to 621 s each on 16 vCPUs (AMD EPYC, Intel Xeon).", "a search for a fragment's poses with the learned potential PET-MAD (73 atoms): 544 s on 16 vCPUs (AMD EPYC).", "a search for a step's saddles with the learned potential PET-MAD, 2 runs (73 to 79 atoms): 912 to 927 s each on 16 vCPUs (AMD EPYC).", "a search for a fragment's poses among spectators with the learned potential PET-MAD (79 atoms): 385 s on 16 vCPUs (Intel Xeon).", "rev-vdW-DF2 search for a saddle and its ends in our DFT code, with the learned potential PET-MAD choosing the steps (79 atoms): 1,376 s on 16 vCPUs (Intel Xeon).", "r²SCAN+rVV10 single point on a slab in our DFT code, with a search for lower electronic states, 2 runs (70 to 79 atoms): 111 to 778 s each on 16 vCPUs (AMD EPYC, Intel Xeon).", "optB88-vdW single point on a slab in our DFT code, with a search for lower electronic states, 2 runs (70 to 79 atoms): 43 to 93 s each on 16 vCPUs (AMD EPYC, Intel Xeon).", "RPBE single point on a slab in our DFT code, with a search for lower electronic states, 2 runs (70 to 79 atoms): 33 to 53 s each on 16 vCPUs (AMD EPYC).", "rev-vdW-DF2 force constants of an adsorbate by finite differences in our DFT code, 2 runs (79 atoms): 505 to 710 s each on 16 vCPUs (AMD EPYC)."]}